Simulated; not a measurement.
{"formula": "Sr2BN2F", "space_group": "Pnma", "property": "point defect", "of": {"defect": "Sr vacancy", "site": ["Sr", "4c", 0.1767, 0.25, 0.5201]}, "method": {"name": "DD-RSH-CAM supercell at one k-point, with the atoms held where r²SCAN left them after a search in PBEsol, and corrected for its size", "program": "VASP 6.6.1, with our DFT code for the band gap and the permittivities, and pydefect 0.10.1 for the correction", "known_error": "This sort of defect wasn't checked systematically, but donors' levels deeper than 0.1 eV were 0.4 eV from measured ones on average, and anion vacancies' 0.2 eV."}, "notes": ["At a charge of 0 or above, the vacancy's holes can bond the anions around it in many ways. So further starting structures brought those anions together, or moved one towards the empty site. The most promising new structures, if any, were also relaxed in r²SCAN, and count where it finds them clearly lower. A still lower one isn't ruled out.", "Only the nearest neighbours are listed, so longer bonds may be left out.", "The remaining notes are on the crystal's structure and ground state.", "The gap in r²SCAN is typically 20 to 30% too narrow, by our tests."], "caution": "Some of these results are doubtful; see the notes after them.", "values": {"host_band_gap_eV": 5.01, "stable_charges": [2, 1, -1, -2], "transition_levels": [{"charges": "+2/+1", "above_valence_band_eV": 1.08, "below_conduction_band_eV": 3.92}, {"charges": "+1/-1", "above_valence_band_eV": 1.21, "below_conduction_band_eV": 3.79}, {"charges": "-1/-2", "above_valence_band_eV": 1.58, "below_conduction_band_eV": 3.42}]}, "structure": {"cell": {"a": 9.865, "b": 3.908, "c": 10.197}, "sites": [["Sr", "4c", 0.0262, 0.25, 0.1616], ["Sr", "4c", 0.1767, 0.25, 0.5201], ["B", "4c", 0.2289, 0.25, 0.8276], ["N", "4c", 0.1472, 0.25, 0.9337], ["N", "4c", 0.3173, 0.25, 0.7293], ["F", "4c", 0.4538, 0.25, 0.1005]], "relaxed_in": "r²SCAN", "starting_structure": "a measured one from the Crystallography Open Database"}, "ground_state": {"method": "r²SCAN", "program": "our DFT code", "energy_above_hull_meV_per_atom": 0, "magnetic_order": "none"}, "notes_on_the_results": {"notes": ["Charges from +2 to −2 were calculated, in a supercell of 72 atoms whose images lie 9.9 Å apart. There, at one mean-value k-point, away from Γ, VASP relaxed 26 defect structures with PBEsol, and then, with r²SCAN, the best at each charge that the defect held. A relaxation stops, often at its first step in the second functional, once it is predicted to gain under 4 meV more in the first or 8 meV in the second, and that gain is counted. One that runs out of steps may have up to 50 meV left. The size correction (after Kumagai and Oba) uses a static permittivity of 9.4 to 10.4 by axis. Of two sites it is on the one that is lowest at a charge of −2, by 0.49 eV in PBEsol. Its other charges were started only there, and on another site its levels may differ.", "VASP then ran DD-RSH-CAM on six of the defect's structures and on the perfect cell, with the atoms held. Those are the states that were stable in r²SCAN or might become so, and the hybrid hasn't tested any other charge. The valence-band top is the perfect cell's highest level, moved by r²SCAN's step from its k-point to the true top, and the gap of 5.0 eV is DD-RSH-CAM's by our DFT code. DD-RSH-CAM's share of exact exchange falls from 100% at short range to 30% at long range, which is the inverse of the crystal's electronic permittivity, and is half way between at 0.4 Å.", "As the Fermi level rises through the gap, the defect's charge goes from +2 to +1, then −1, then −2. (+2/+1) lies 1.08 eV above the valence-band top and 3.92 eV below the conduction-band bottom. (+1/−1) lies 1.21 eV above the valence-band top and 3.79 eV below the conduction-band bottom. It takes more than one electron at once (negative U), and there the charge 0 lies 0.28 eV higher. (−1/−2) lies 1.58 eV above the valence-band top and 3.42 eV below the conduction-band bottom.", "Counting from the valence-band top, the study from r²SCAN's energies, in HSE06's gap of 3.7 eV, has (+2/0) not settled; (0/−1) not settled; (−1/−2) at 1.26 eV. That puts (−1/−2) 2.48 eV below HSE06's conduction-band bottom. That study's energy at a charge of −1 isn't plain r²SCAN's, whose self-interaction tends to spread a carrier. The trapped hole's energy is taken from its orbital, as calculated in the same structure without that carrier. Not all of that study's levels are settled.", "At a charge of −2, its 3 nearest F (at first 2.48 to 2.52 Å away) move about 0.3 Å outwards, its 3 nearest N (at first 2.54 to 2.76 Å away) move by 0.2 to 0.7 Å outwards, and its 2 nearest B (at first 2.92 Å away) move about 0.05 Å outwards. At a charge of −1, with one unpaired electron and 81% of the atoms' spin on two N, its 3 nearest F (at first 2.48 to 2.52 Å away) move about 0.3 Å outwards, its 3 nearest N (at first 2.54 to 2.76 Å away) move by 0.1 to 0.6 Å outwards, and its 2 nearest B (at first 2.92 Å away) move by under 0.05 Å on average. At a charge of +1, with one unpaired electron and 90% of the atoms' spin on four N, one N atom nearby moves 1.3 Å towards the site, and then has 1 N at 1.33 Å and 1 B at 1.39 Å, while 3 other N atoms move 0.7 to 1.1 Å towards the site. At a charge of +2, one N atom nearby moves 1.9 Å towards the site, and then has 1 B at 1.42 Å and 2 N at 1.46 Å, while one other N atom moves 1.5 Å towards the site.", "At a charge of +1, DD-RSH-CAM leaves a force of 1.4 eV/Å, net of any in the perfect cell, on an atom, so that state might gain up to some tenths of an eV by relaxing. With self-interaction taken out, the study in r²SCAN traps a hole 1.26 eV from the valence-band top, at a charge of −1. Methods can differ by half an eV or more on such a carrier, even on one structure.", "In the study in r²SCAN, the last hole at a charge of +2 is bound hardly more deeply, if at all, than one that traps itself in the perfect crystal, which gains 0.23 eV with its self-interaction avoided. So it may belong or pass to the host, and that charge may not be stable. In our tests on seven alkali halides, DD-RSH-CAM's gap was within 0.45 eV of the measured one in five, and 0.8 and 1.3 eV too wide in the two fluorides. So this gap may be too wide, and levels may lie nearer one edge or both than is given."]}, "run_times": {"this_property": ["Our DFT code, r²SCAN DFPT permittivity and Born charges with their ground state (24 atoms, 24 k-points, further k-points of its own for the field's response): 21 s on 16 vCPUs (AMD EPYC).", "Our DFT code, RPA@r²SCAN dielectric matrix at one q-point with its ground state (24 atoms, 2 k-points, 1,640 empty bands, 150 eV screening cutoff): 60 s on 16 vCPUs (AMD EPYC).", "Our DFT code, DD-RSH-CAM single point (24 atoms, 12 k-points): 61 s on 16 vCPUs (AMD EPYC).", "Our DFT code, r²SCAN single point (24 atoms, 24 k-points): 14 s on 4 vCPUs (AMD EPYC).", "Our DFT code, HSE06 single point (24 atoms, 12 k-points): 58 s on 16 vCPUs (AMD EPYC).", "Our DFT code, r²SCAN single point with band energies (24 atoms, 48 k-points, bands at 4 k-points): 24 s on 4 vCPUs (AMD EPYC).", "Our DFT code, r²SCAN DFPT Γ-point phonons, permittivity and Born charges with their ground state (24 atoms, 24 k-points, further k-points of its own for the field's response): 51 s on 16 vCPUs (AMD EPYC).", "pydefect, finite-size charge corrections, 36 runs: 2 to 6 s each on 4 vCPUs, summing to 94 s.", "Its runs, timed or not, include those on the perfect crystal, and the semilocal search for the defect's structures."]}}